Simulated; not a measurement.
{"formula": "BaSe", "space_group": "Fm-3m", "property": "point defect", "of": {"defect": "Se vacancy"}, "method": {"name": "HSE06 supercell at one k-point, with the atoms held where r²SCAN+rVV10 left them after a search in PBEsol, and corrected for its size", "program": "VASP 6.6.1, with our DFT code for the band gap and the permittivities, and pydefect 0.10.1 for the correction", "known_error": "Seven anion vacancies' levels were 0.5 eV from measured ones on average."}, "notes": ["Charges from +2 to 0 were calculated, in a supercell of 54 atoms whose images lie 14.0 Å apart. There, at one mean-value k-point, away from Γ, VASP relaxed six defect structures with PBEsol, and then, with r²SCAN+rVV10, the best at each charge that the defect held. A relaxation stops, often at its first step in the second functional, once it is predicted to gain under 4 meV more in the first or 8 meV in the second, and that gain is counted. One that runs out of steps may have up to 50 meV left. The size correction (after Kumagai and Oba) uses a static permittivity of 11.9.", "The remaining notes are on the crystal's structure and ground state.", "The gap in r²SCAN+rVV10 is typically 20 to 30% too narrow, by our tests."], "caution": "Some of these results are doubtful; see the notes after them.", "structure": {"cell": {"a": 6.609}, "sites": [["Ba", "4a", 0, 0, 0], ["Se", "4b", 0.5, 0.5, 0.5]], "relaxed_in": "r²SCAN+rVV10", "starting_structure": "a measured one from the Crystallography Open Database"}, "values": {"host_band_gap_eV": 2.81, "stable_charges": [2, 1, 0], "further_charges_may_be_stable": true, "transition_levels": [{"charges": "+2/+1", "above_valence_band_eV": 1.59, "below_conduction_band_eV": 1.22}, {"charges": "+1/0", "above_valence_band_eV": 2.71, "below_conduction_band_eV": 0.1}]}, "ground_state": {"method": "r²SCAN+rVV10", "program": "our DFT code", "energy_above_hull_meV_per_atom": 0, "magnetic_order": "none"}, "notes_on_the_results": {"notes": ["VASP then ran HSE06 on three of the defect's structures and on the perfect cell, with the atoms held. Those are the states that were stable in r²SCAN or might become so, and the hybrid hasn't tested any other charge. The valence-band top is the perfect cell's highest level, moved by r²SCAN's step from its k-point to the true top, and the gap of 2.8 eV is HSE06's by our DFT code.", "As the Fermi level rises through the gap, the defect's charge goes from +2 to +1, then 0. (+2/+1) lies 1.59 eV above the valence-band top and 1.22 eV below the conduction-band bottom. (+1/0) lies 2.71 eV above the valence-band top and 0.10 eV below the conduction-band bottom. No negative state was found to be stable in the gap.", "Counting from the valence-band top, the study from r²SCAN+rVV10's energies, in the same gap, has (+2/+1) at 1.44 eV; (+1/0) at 2.71 eV.", "At a charge of +2, its 6 nearest Ba (at first 3.30 Å away) move about 0.2 Å outwards. At a charge of +1, with one unpaired electron and 75% of the atoms' spin on six Ba, its 6 nearest Ba (at first 3.30 Å away) move about 0.05 Å outwards. At a charge of 0, its 6 nearest Ba (at first 3.30 Å away) move by under 0.05 Å on average.", "No run was made at a negative charge, since the search stops where PBEsol shows no level of the defect's own for more electrons, so such a state isn't ruled out.", "HSE06 often makes so wide a gap too narrow, by a few tenths of an eV or, in the widest, by over 2 eV, so levels may lie further from one edge or both than is given, and one just inside the true gap may be missed."]}, "run_times": {"this_property": ["Our DFT code, r²SCAN single point, 2 runs (2 atoms): 5 s (5×5×5 k-mesh) and 5 s (8×8×8 k-mesh) on 4 vCPUs (AMD EPYC).", "Our DFT code, r²SCAN single point with band energies, 4 runs (2 atoms): from 4 s (5×5×5 k-mesh, bands at 11 k-points) to 6 s (5×5×5 k-mesh, bands at 47 k-points) on 4 vCPUs (AMD EPYC), summing to 20 s.", "Our DFT code, HSE06 single point with band energies (2 atoms, 5×5×5 k-mesh, bands at 2 k-points): 10 s on 16 vCPUs (AMD EPYC).", "Our DFT code, r²SCAN DFPT Γ-point phonons, permittivity and Born charges with their ground state (2 atoms, 6×6×6 k-mesh, further k-points of its own for the field's response): 13 s on 4 vCPUs (AMD EPYC).", "pydefect, finite-size charge corrections, 8 runs: 2 to 3 s each on 4 vCPUs, summing to 17 s.", "Its runs, timed or not, include those on the perfect crystal, and the semilocal search for the defect's structures."]}}